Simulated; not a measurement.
{"formula": "KAu(IO3)4", "space_group": "P1", "property": "electric field gradients and quadrupole couplings", "method": {"name": "r²SCAN", "program": "dft", "known_error": "These runs use's own PAW data, which differ from the ground state's."}, "notes": ["The gradients are for atoms at rest. Vzz is the tensor's principal value of largest size. A coupling is the size of eQVzz/h, for the isotope's tabulated quadrupole moment Q (Stone, IAEA, INDC(NDS)-0833, 2021). A site's number counts its element's sites in the structure's order.", "Spin–orbit coupling is left out, which can move the gradients at and beside Au and I. In our tests it moved some heavy elements' by next to nothing, and Bi's in Bi₂Se₃ by over half.", "The remaining notes are on the crystal's structure and ground state.", "In our tests on compounds of Rh, Ir, Pd, Pt or Au with oxygen or a halogen, the gap in r²SCAN was typically 30 to 50% narrower than HSE06's, which may itself be too wide."], "caution": "Some of these results are doubtful; see the notes after them.", "values": {"sites": {"K": {"Vzz_1e21_V_per_m2": -1.85, "asymmetry": 0.92, "isotope": "39K", "quadrupole_coupling_size_MHz": 2.69, "highest_NQR_line_MHz": 1.52}, "Au": {"Vzz_1e21_V_per_m2": 13.6, "asymmetry": 0.18, "Vzz_axis": "at 87° to its shortest bond (to O)", "isotope": "197Au", "quadrupole_coupling_size_MHz": 179, "highest_NQR_line_MHz": 90.2}, "I1": {"Vzz_1e21_V_per_m2": -58.0, "asymmetry": 0.32, "isotope": "127I", "quadrupole_coupling_size_MHz": 964, "highest_NQR_line_MHz": 284}, "I2": {"Vzz_1e21_V_per_m2": -56.4, "asymmetry": 0.34, "isotope": "127I", "quadrupole_coupling_size_MHz": 938, "highest_NQR_line_MHz": 275}, "I3": {"Vzz_1e21_V_per_m2": -54.3, "asymmetry": 0.2, "isotope": "127I", "quadrupole_coupling_size_MHz": 903, "highest_NQR_line_MHz": 269}, "I4": {"Vzz_1e21_V_per_m2": -56.5, "asymmetry": 0.33, "isotope": "127I", "quadrupole_coupling_size_MHz": 940, "highest_NQR_line_MHz": 276}, "O1": {"Vzz_1e21_V_per_m2": 14.0, "asymmetry": 0.13, "isotope": "17O", "quadrupole_coupling_size_MHz": 8.67, "highest_NQR_line_MHz": 2.59}, "O2": {"Vzz_1e21_V_per_m2": -14.6, "asymmetry": 0.97, "isotope": "17O", "quadrupole_coupling_size_MHz": 9.05, "highest_NQR_line_MHz": 2.41}, "O3": {"Vzz_1e21_V_per_m2": -15.4, "asymmetry": 0.9, "isotope": "17O", "quadrupole_coupling_size_MHz": 9.53, "highest_NQR_line_MHz": 2.56}, "O4": {"Vzz_1e21_V_per_m2": 14.0, "asymmetry": 0.14, "isotope": "17O", "quadrupole_coupling_size_MHz": 8.64, "highest_NQR_line_MHz": 2.58}, "O5": {"Vzz_1e21_V_per_m2": -14.9, "asymmetry": 0.9, "isotope": "17O", "quadrupole_coupling_size_MHz": 9.21, "highest_NQR_line_MHz": 2.48}, "O6": {"Vzz_1e21_V_per_m2": 14.2, "asymmetry": 0.97, "isotope": "17O", "quadrupole_coupling_size_MHz": 8.8, "highest_NQR_line_MHz": 2.34}, "O7": {"Vzz_1e21_V_per_m2": 13.7, "asymmetry": 0.21, "isotope": "17O", "quadrupole_coupling_size_MHz": 8.46, "highest_NQR_line_MHz": 2.52}, "O8": {"Vzz_1e21_V_per_m2": 13.8, "asymmetry": 0.08, "isotope": "17O", "quadrupole_coupling_size_MHz": 8.54, "highest_NQR_line_MHz": 2.56}, "O9": {"Vzz_1e21_V_per_m2": 15.3, "asymmetry": 0.1, "isotope": "17O", "quadrupole_coupling_size_MHz": 9.47, "highest_NQR_line_MHz": 2.83}, "O10": {"Vzz_1e21_V_per_m2": 14.4, "asymmetry": 0.3, "isotope": "17O", "quadrupole_coupling_size_MHz": 8.93, "highest_NQR_line_MHz": 2.63}, "O11": {"Vzz_1e21_V_per_m2": 15.1, "asymmetry": 0.21, "isotope": "17O", "quadrupole_coupling_size_MHz": 9.38, "highest_NQR_line_MHz": 2.79}, "O12": {"Vzz_1e21_V_per_m2": 13.1, "asymmetry": 0.42, "isotope": "17O", "quadrupole_coupling_size_MHz": 8.09, "highest_NQR_line_MHz": 2.35}}}, "structure": {"cell": {"a": 5.745, "b": 7.258, "c": 8.151, "alpha": 105.17, "beta": 93.59, "gamma": 112.18}, "sites": [["K", "1a", 0.0011, 0.0013, 0.0015], ["Au", "1a", 0.223, 0.9982, 0.4874], ["I", "1a", 0.3102, 0.6874, 0.699], ["I", "1a", 0.3171, 0.6434, 0.1785], ["I", "1a", 0.6206, 0.3458, 0.8588], ["I", "1a", 0.6921, 0.3085, 0.3505], ["O", "1a", 0.0327, 0.4028, 0.1152], ["O", "1a", 0.075, 0.7651, 0.5874], ["O", "1a", 0.1213, 0.8012, 0.2496], ["O", "1a", 0.1604, 0.6825, 0.8866], ["O", "1a", 0.2918, 0.2016, 0.7205], ["O", "1a", 0.3491, 0.231, 0.3839], ["O", "1a", 0.4494, 0.6528, 0.388], ["O", "1a", 0.4902, 0.3293, 0.0536], ["O", "1a", 0.5697, 0.9425, 0.7758], ["O", "1a", 0.6293, 0.5988, 0.8675], ["O", "1a", 0.6758, 0.0567, 0.2336], ["O", "1a", 0.8312, 0.3303, 0.564]], "relaxed_in": "r²SCAN", "starting_structure": "a calculated one from the Materials Project"}, "ground_state": {"method": "r²SCAN", "program": "dft", "energy_above_hull_meV_per_atom": 0, "magnetic_order": "none"}, "notes_on_the_results": {"notes": ["By Löwdin's projections in the DFT code, Au's d orbitals hold 8.97 electrons, and dxy + dx²−y² − (dxz + dyz)/2 − dz² is −0.73, with z along the axis of Vzz. These counts move charge from anions to cations, so they compare only between sites with like neighbours, and to about 0.03 electron. A positive imbalance makes Vzz more positive, but uneven p orbitals, which aren't counted, often outweigh it.", "The gradient at Au is less sure than the known error says. Those of linear gold(I) were 11 to 38% too small, and those of square-planar gold(III) up to 1.9 mm/s off, most of all where the measured one is near zero.", "Where the asymmetry is near 1, Vzz's sign and axis say little."]}, "run_times": {"this_property": ["r²SCAN single point with electric field gradients (18 atoms, 140 k-points): 88 s on 4 vCPUs (Intel Xeon).", "r²SCAN single point (18 atoms, 140 k-points): 29 s on 16 vCPUs (AMD EPYC).", "Together these used 14 vCPU-minutes."]}}